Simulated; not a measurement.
{"material": "amorphous Y₀.₆Si₀.₄O₁.₇ on Ga₂AsP", "family": "amorphous insulators on silicon, germanium and other cubic channels", "design": {"channel": "Ga2AsP", "host": "Y", "guest": "Si", "share": 0.4, "nitrogen": 0}, "what": "one periodic stack of amorphous Y₀.₆Si₀.₄O₁.₇ and Ga₂AsP(001), with two interfaces", "formula": "Ga48Y28As20O92P20Si19", "method": "A stack is periodic, with two abrupt interfaces on Ga₂AsP(001), and has no native oxide, interlayer, hydrogen or fixed charge. Both of the channel's faces end in Ga. The insulator has just enough extra anions to take the electrons of the faces' cut bonds. The channel is an unstrained, ordered cell of eight atoms, and not a random alloy. The insulator was melted and quenched between the faces by the learned potential PET-MAD, with every mass set to 25 u, under restraints that keep the channel whole, its back bonds free of anions, the anions apart and the film unpolarised. Then r²SCAN relaxed it for up to about eight steps at one k-point, with the channel's inner planes held, and lined up the two sides by the potentials at their atoms. The insulator's edges are medians over 6 cells of the glass alone, which PET-MAD quenched and r²SCAN relaxed. They are from PBE0 with 1/ε∞ of exact exchange, in one snapshot of PET-MAD's zero-point and 300 K vibrations. The channel's edges are HSE06's at r²SCAN's lattice, with the valence edge raised as spin–orbit coupling raises r²SCAN's. The code is our DFT code, but for the channel's lattice and spin–orbit shift and the glass's ε∞, which are VASP's.", "check_against_measurements": {"summary": "This method failed its check, against internal photoemission from one group on 12 channels and photoemission from seven groups on silicon. Between channels, a change in the insulator's conduction edge over the channel's valence edge was 0.68 eV off (root mean square), where 0.5 was allowed and predicting no change gives 0.70. A change of insulator was 0.69 eV off for electrons, against 0.64, and 0.87 for holes, against 0.92. Without silica, both were about twice as far off as predicting no change. Against internal photoemission, the conduction edges of insulators other than silica lay 0.5 eV too low on silicon, on average, and 0.5 eV too high on germanium. Barriers for holes were 0.7 eV too high on average, and Al₂O₃'s and HfO₂'s on silicon 0.9 to 2.3 eV too high. Nine of the alloy channels weren't compared, SiGe among them. The channel's gap, which the barrier for electrons subtracts, is unchecked, as are the density, the permittivity and the bonds.", "properties": {}}, "caveats": ["The potential feels no long-range field, and it sets where the ions near the interface end up, and so the interface's dipole. Melting eight pairs again in r²SCAN moved their mean barriers by up to 0.7 eV, and the standard errors leave that out.", "A stack has a gap if r²SCAN gives it over 0.3 eV at its one k-point. The others are averaged in, and the mean is unsound if they are the majority.", "By our own rule, a cell is partly crystallised if its cations' strongest Bragg peak is over half a perfect crystal's. Glassy ones have 0.15 to 0.4 of it, and some lie between.", "The hybrid's gaps of these glasses can miss those of real films by about 2 eV either way. Silica's is 9.9 eV against a measured 8.9 (Afanas'ev and Stesmans, 2000)."], "this_stack": {"electron_barrier_ev": 2.174, "hole_barrier_ev": 2.917, "r2scan_gap_at_one_k_point_ev": 1.935}, "mean_of_all_stacks": {"electron_barrier_ev": 2.243, "hole_barrier_ev": 2.848, "percent_with_a_gap": 100.0}, "partly_crystallised": false, "strongest_bragg_peak_of_the_cations": 0.35, "mean_atom_of_the_channel_faces": {"bonds_to_insulator_anions": 2.0, "bonds_to_insulator_cations": 0.0, "bonds_along_the_face": 0.0, "share_with_under_four_bonds": 0.062}, "largest_force_left_ev_angstrom": 0.119, "quench_ps": 13.8, "structure_from_learned_potential": {"lattice_angstrom": [[11.115, 0.0, 0.0], [0.0, 11.115, 0.0], [0.0, 0.0, 32.541]], "sites_fractional": [["Ga", 0.9796, 0.9801, 0.431], ["Ga", 0.2469, 0.2869, 0.4218], ["Ga", 0.9778, 0.5372, 0.4332], ["Ga", 0.2389, 0.7188, 0.431], ["Ga", 0.5362, 0.0419, 0.4364], ["Ga", 0.7587, 0.2412, 0.4267], ["Ga", 0.5009, 0.4787, 0.4229], ["Ga", 0.7664, 0.7879, 0.4335], ["P", 0.1092, 0.3962, 0.3832], ["As", 0.3722, 0.1282, 0.3907], ["P", 0.1317, 0.8728, 0.3914], ["As", 0.3812, 0.6229, 0.3835], ["P", 0.6377, 0.3703, 0.3828], ["As", 0.8788, 0.1149, 0.3827], ["P", 0.6293, 0.8951, 0.3887], ["As", 0.8604, 0.6427, 0.3843], ["Ga", 0.0063, 0.2521, 0.3421], ["Ga", 0.2483, 0.0, 0.3451], ["Ga", 0.0078, 0.7528, 0.3436], ["Ga", 0.2451, 0.5019, 0.3405], ["Ga", 0.5031, 0.2475, 0.3431], ["Ga", 0.745, 0.0002, 0.3404], ["Ga", 0.5105, 0.7587, 0.3439], ["Ga", 0.7472, 0.5038, 0.341], ["P", 0.125, 0.125, 0.2989], ["As", 0.375, 0.375, 0.2989], ["P", 0.125, 0.625, 0.2989], ["As", 0.375, 0.875, 0.2989], ["P", 0.625, 0.125, 0.2989], ["As", 0.875, 0.375, 0.2989], ["P", 0.625, 0.625, 0.2989], ["As", 0.875, 0.875, 0.2989], ["Ga", 0.0044, 0.0, 0.2562], ["Ga", 0.2456, 0.25, 0.2562], ["Ga", 0.0044, 0.5, 0.2562], ["Ga", 0.2456, 0.75, 0.2562], ["Ga", 0.5044, 0.0, 0.2562], ["Ga", 0.7456, 0.25, 0.2562], ["Ga", 0.5044, 0.5, 0.2562], ["Ga", 0.7456, 0.75, 0.2562], ["P", 0.125, 0.375, 0.2135], ["As", 0.375, 0.125, 0.2135], ["P", 0.125, 0.875, 0.2135], ["As", 0.375, 0.625, 0.2135], ["P", 0.625, 0.375, 0.2135], ["As", 0.875, 0.125, 0.2135], ["P", 0.625, 0.875, 0.2135], ["As", 0.875, 0.625, 0.2135], ["Ga", 0.0044, 0.25, 0.1708], ["Ga", 0.2456, 0.0, 0.1708], ["Ga", 0.0044, 0.75, 0.1708], ["Ga", 0.2456, 0.5, 0.1708], ["Ga", 0.5044, 0.25, 0.1708], ["Ga", 0.7456, 0.0, 0.1708], ["Ga", 0.5044, 0.75, 0.1708], ["Ga", 0.7456, 0.5, 0.1708], ["P", 0.125, 0.125, 0.1281], ["As", 0.375, 0.375, 0.1281], ["P", 0.125, 0.625, 0.1281], ["As", 0.375, 0.875, 0.1281], ["P", 0.625, 0.125, 0.1281], ["As", 0.875, 0.375, 0.1281], ["P", 0.625, 0.625, 0.1281], ["As", 0.875, 0.875, 0.1281], ["Ga", 0.0071, 0.9989, 0.085], ["Ga", 0.246, 0.2509, 0.0858], ["Ga", 0.0043, 0.4953, 0.0839], ["Ga", 0.252, 0.7457, 0.0855], ["Ga", 0.5054, 0.0002, 0.0848], ["Ga", 0.7474, 0.2497, 0.0849], ["Ga", 0.5035, 0.5029, 0.0872], ["Ga", 0.7475, 0.7481, 0.0841], ["P", 0.1253, 0.3654, 0.0396], ["As", 0.3818, 0.1356, 0.0433], ["P", 0.1355, 0.8763, 0.0441], ["As", 0.3676, 0.6087, 0.0437], ["P", 0.6265, 0.3829, 0.0449], ["As", 0.8797, 0.1245, 0.0384], ["P", 0.615, 0.8642, 0.0396], ["As", 0.8802, 0.6237, 0.0404], ["Ga", 0.043, 0.217, 0.9944], ["Ga", 0.2522, 0.0096, 0.0035], ["Ga", 0.039, 0.7307, 0.0036], ["Ga", 0.2379, 0.4883, 0.9929], ["Ga", 0.4788, 0.295, 0.0031], ["Ga", 0.7415, 0.9904, 0.0036], ["Ga", 0.4988, 0.7127, 0.9982], ["Ga", 0.7281, 0.5171, 0.0003], ["O", 0.7635, 0.448, 0.95], ["Si", 0.0184, 0.2776, 0.5804], ["O", 0.1152, 0.619, 0.4543], ["Y", 0.8347, 0.2438, 0.6483], ["O", 0.4492, 0.3549, 0.6147], ["Si", 0.399, 0.8714, 0.9269], ["O", 0.5808, 0.7005, 0.5539], ["Y", 0.3078, 0.1963, 0.5656], ["O", 0.9638, 0.1139, 0.7662], ["O", 0.3727, 0.3943, 0.9735], ["O", 0.2783, 0.6018, 0.8587], ["Si", 0.104, 0.3256, 0.827], ["Y", 0.2491, 0.4953, 0.4896], ["O", 0.6278, 0.3962, 0.5552], ["Y", 0.4994, 0.7797, 0.4973], ["Y", 0.7486, 0.2511, 0.9403], ["Si", 0.6167, 0.2365, 0.7228], ["O", 0.9563, 0.9054, 0.6707], ["O", 0.9385, 0.7517, 0.815], ["Y", 0.385, 0.0896, 0.7432], ["O", 0.4488, 0.2703, 0.8293], ["O", 0.756, 0.2024, 0.7136], ["Y", 0.7175, 0.568, 0.516], ["O", 0.4148, 0.6383, 0.6089], ["Y", 0.0293, 0.0258, 0.5437], ["Y", 0.0687, 0.0816, 0.7], ["O", 0.1671, 0.646, 0.9826], ["Y", 0.0798, 0.8153, 0.6297], ["Si", 0.5516, 0.6926, 0.6032], ["O", 0.5163, 0.2033, 0.6878], ["O", 0.0023, 0.6543, 0.8934], ["O", 0.6547, 0.2192, 0.6167], ["Si", 0.5648, 0.2996, 0.5876], ["O", 0.1574, 0.3153, 0.5869], ["O", 0.6574, 0.6123, 0.6269], ["O", 0.2042, 0.0624, 0.5408], ["O", 0.6077, 0.3807, 0.7337], ["O", 0.2638, 0.1591, 0.6861], ["O", 0.5271, 0.8972, 0.9062], ["O", 0.6169, 0.637, 0.7623], ["Si", 0.9247, 0.7659, 0.9127], ["O", 0.7401, 0.2703, 0.8103], ["Y", 0.4013, 0.7427, 0.6795], ["O", 0.578, 0.1418, 0.7592], ["O", 0.8957, 0.8641, 0.4593], ["O", 0.1823, 0.972, 0.65], ["O", 0.4343, 0.7863, 0.7446], ["Y", 0.1981, 0.6695, 0.914], ["Si", 0.5296, 0.7516, 0.7793], ["Si", 0.0085, 0.2394, 0.4805], ["O", 0.3864, 0.0436, 0.8086], ["O", 0.2346, 0.4769, 0.6557], ["Y", 0.3929, 0.3753, 0.6844], ["O", 0.2399, 0.3708, 0.8207], ["Si", 0.1085, 0.3513, 0.9169], ["O", 0.4906, 0.5253, 0.8823], ["O", 0.9929, 0.249, 0.5307], ["O", 0.2082, 0.7101, 0.673], ["Si", 0.1381, 0.578, 0.6718], ["O", 0.0146, 0.0909, 0.4744], ["O", 0.1677, 0.4707, 0.9363], ["O", 0.0683, 0.9556, 0.8193], ["Y", 0.9434, 0.4042, 0.7289], ["O", 0.4669, 0.556, 0.6904], ["O", 0.0515, 0.3843, 0.8706], ["O", 0.4894, 0.9587, 0.4804], ["O", 0.7624, 0.536, 0.8505], ["Y", 0.8562, 0.5486, 0.6181], ["O", 0.0743, 0.5335, 0.713], ["O", 0.6342, 0.3198, 0.8841], ["O", 0.165, 0.5682, 0.5439], ["O", 0.2193, 0.2603, 0.9081], ["Si", 0.8191, 0.8846, 0.6879], ["O", 0.633, 0.851, 0.7885], ["O", 0.3516, 0.3841, 0.5326], ["O", 0.2747, 0.8595, 0.8989], ["Si", 0.0816, 0.0783, 0.7922], ["O", 0.035, 0.616, 0.6368], ["Y", 0.4318, 0.3239, 0.9094], ["O", 0.9793, 0.1462, 0.6001], ["O", 0.6725, 0.7234, 0.4738], ["O", 0.377, 0.0843, 0.6164], ["Si", 0.9488, 0.886, 0.8352], ["O", 0.0374, 0.8387, 0.5645], ["Y", 0.9426, 0.5538, 0.8321], ["Y", 0.7061, 0.9542, 0.8902], ["Si", 0.696, 0.2212, 0.854], ["Si", 0.3679, 0.3547, 0.7981], ["O", 0.3341, 0.6876, 0.4773], ["Si", 0.4134, 0.5845, 0.8438], ["Y", 0.6637, 0.4611, 0.7968], ["O", 0.404, 0.9684, 0.6836], ["O", 0.5072, 0.2006, 0.5548], ["Y", 0.2194, 0.0606, 0.9068], ["O", 0.7397, 0.0376, 0.9515], ["O", 0.8971, 0.5515, 0.4821], ["O", 0.3975, 0.1259, 0.8866], ["O", 0.6214, 0.6249, 0.9754], ["O", 0.1397, 0.3024, 0.47], ["O", 0.3491, 0.9833, 0.9569], ["O", 0.9998, 0.2899, 0.9443], ["Y", 0.7903, 0.7488, 0.7662], ["O", 0.9703, 0.7984, 0.958], ["O", 0.7329, 0.9753, 0.6629], ["Y", 0.0118, 0.6745, 0.5229], ["O", 0.603, 0.102, 0.8459], ["O", 0.3604, 0.3037, 0.7524], ["O", 0.9639, 0.8862, 0.8855], ["O", 0.0163, 0.3893, 0.7949], ["O", 0.8573, 0.6277, 0.5589], ["O", 0.8095, 0.4385, 0.6748], ["O", 0.4364, 0.4846, 0.8049], ["Y", 0.7632, 0.0729, 0.774], ["Y", 0.6723, 0.5776, 0.908], ["O", 0.9903, 0.2487, 0.689], ["O", 0.8326, 0.5377, 0.769], ["Y", 0.2938, 0.4904, 0.5897], ["O", 0.625, 0.1797, 0.4558], ["O", 0.8913, 0.2964, 0.458], ["O", 0.7799, 0.7414, 0.6945], ["O", 0.5366, 0.823, 0.628], ["O", 0.7932, 0.1548, 0.8831], ["O", 0.9199, 0.3701, 0.5992], ["O", 0.5566, 0.2483, 0.956], ["O", 0.828, 0.9255, 0.7363], ["O", 0.8239, 0.956, 0.8275], ["O", 0.1401, 0.0962, 0.9721], ["Y", 0.6586, 0.5596, 0.6956], ["Si", 0.3041, 0.0473, 0.6569], ["Y", 0.5634, 0.0302, 0.6391], ["O", 0.7792, 0.7571, 0.9069], ["Y", 0.5192, 0.3164, 0.4994], ["O", 0.4026, 0.7455, 0.9527], ["O", 0.1084, 0.1789, 0.8288], ["O", 0.1838, 0.0639, 0.7574], ["Si", 0.4544, 0.1229, 0.8407], ["O", 0.4777, 0.7026, 0.8242], ["O", 0.5758, 0.4883, 0.4736], ["O", 0.3734, 0.3786, 0.4464]]}, "structure_after_r2scan": {"lattice_angstrom": [[11.115, 0.0, 0.0], [0.0, 11.115, 0.0], [0.0, 0.0, 32.541]], "sites_fractional": [["Ga", 0.9731, 0.9763, 0.4294], ["Ga", 0.2416, 0.283, 0.4209], ["Ga", 0.9716, 0.5276, 0.4329], ["Ga", 0.2305, 0.7152, 0.4307], ["Ga", 0.5318, 0.0377, 0.4348], ["Ga", 0.7519, 0.2396, 0.425], ["Ga", 0.4944, 0.4753, 0.4226], ["Ga", 0.7603, 0.7833, 0.4331], ["P", 0.1061, 0.3948, 0.3825], ["As", 0.3691, 0.1267, 0.3899], ["P", 0.1274, 0.8706, 0.391], ["As", 0.3773, 0.6225, 0.3837], ["P", 0.6333, 0.3702, 0.3821], ["As", 0.8746, 0.1135, 0.3817], ["P", 0.6267, 0.8927, 0.3879], ["As", 0.8579, 0.6396, 0.3843], ["Ga", 0.0044, 0.2501, 0.3419], ["Ga", 0.2457, 0.998, 0.3448], ["Ga", 0.0054, 0.7504, 0.3437], ["Ga", 0.2438, 0.5011, 0.3405], ["Ga", 0.5011, 0.2457, 0.3428], ["Ga", 0.7424, 0.9977, 0.3399], ["Ga", 0.5088, 0.7568, 0.3439], ["Ga", 0.7454, 0.5028, 0.3409], ["P", 0.125, 0.125, 0.2989], ["As", 0.375, 0.375, 0.2989], ["P", 0.125, 0.625, 0.2989], ["As", 0.375, 0.875, 0.2989], ["P", 0.625, 0.125, 0.2989], ["As", 0.875, 0.375, 0.2989], ["P", 0.625, 0.625, 0.2989], ["As", 0.875, 0.875, 0.2989], ["Ga", 0.0044, 0.0, 0.2562], ["Ga", 0.2456, 0.25, 0.2562], ["Ga", 0.0044, 0.5, 0.2562], ["Ga", 0.2456, 0.75, 0.2562], ["Ga", 0.5044, 0.0, 0.2562], ["Ga", 0.7456, 0.25, 0.2562], ["Ga", 0.5044, 0.5, 0.2562], ["Ga", 0.7456, 0.75, 0.2562], ["P", 0.125, 0.375, 0.2135], ["As", 0.375, 0.125, 0.2135], ["P", 0.125, 0.875, 0.2135], ["As", 0.375, 0.625, 0.2135], ["P", 0.625, 0.375, 0.2135], ["As", 0.875, 0.125, 0.2135], ["P", 0.625, 0.875, 0.2135], ["As", 0.875, 0.625, 0.2135], ["Ga", 0.0044, 0.25, 0.1708], ["Ga", 0.2456, 0.0, 0.1708], ["Ga", 0.0044, 0.75, 0.1708], ["Ga", 0.2456, 0.5, 0.1708], ["Ga", 0.5044, 0.25, 0.1708], ["Ga", 0.7456, 0.0, 0.1708], ["Ga", 0.5044, 0.75, 0.1708], ["Ga", 0.7456, 0.5, 0.1708], ["P", 0.125, 0.125, 0.1281], ["As", 0.375, 0.375, 0.1281], ["P", 0.125, 0.625, 0.1281], ["As", 0.375, 0.875, 0.1281], ["P", 0.625, 0.125, 0.1281], ["As", 0.875, 0.375, 0.1281], ["P", 0.625, 0.625, 0.1281], ["As", 0.875, 0.875, 0.1281], ["Ga", 0.0072, 0.9983, 0.0852], ["Ga", 0.2463, 0.2499, 0.0856], ["Ga", 0.0047, 0.4953, 0.0834], ["Ga", 0.2523, 0.744, 0.0856], ["Ga", 0.5058, 0.9998, 0.0848], ["Ga", 0.748, 0.2482, 0.0848], ["Ga", 0.5044, 0.5022, 0.0872], ["Ga", 0.7481, 0.7466, 0.0839], ["P", 0.1247, 0.3633, 0.0395], ["As", 0.3829, 0.1352, 0.043], ["P", 0.1349, 0.8743, 0.044], ["As", 0.3669, 0.6055, 0.0437], ["P", 0.6265, 0.3806, 0.0448], ["As", 0.8789, 0.1222, 0.038], ["P", 0.6133, 0.8614, 0.0395], ["As", 0.88, 0.6227, 0.0389], ["Ga", 0.0412, 0.2142, 0.9945], ["Ga", 0.2529, 0.0075, 0.0042], ["Ga", 0.0412, 0.7286, 0.0027], ["Ga", 0.2372, 0.484, 0.9921], ["Ga", 0.4787, 0.2947, 0.0021], ["Ga", 0.7391, 0.989, 0.0037], ["Ga", 0.4987, 0.7096, 0.9984], ["Ga", 0.7276, 0.5122, 0.9993], ["O", 0.7595, 0.4426, 0.9486], ["Si", 0.0036, 0.2685, 0.5784], ["O", 0.1076, 0.6138, 0.4535], ["Y", 0.8182, 0.2342, 0.646], ["O", 0.4313, 0.3371, 0.6129], ["Si", 0.3966, 0.8653, 0.9273], ["O", 0.5693, 0.6916, 0.5536], ["Y", 0.2939, 0.1838, 0.5643], ["O", 0.9453, 0.1113, 0.7642], ["O", 0.3713, 0.3919, 0.9723], ["O", 0.2735, 0.5978, 0.8597], ["Si", 0.0942, 0.3146, 0.8267], ["Y", 0.2441, 0.4917, 0.4882], ["O", 0.6139, 0.3826, 0.5552], ["Y", 0.4911, 0.7759, 0.4971], ["Y", 0.7462, 0.2462, 0.9381], ["Si", 0.6034, 0.2252, 0.7221], ["O", 0.9402, 0.8914, 0.6658], ["O", 0.9257, 0.7384, 0.8124], ["Y", 0.3686, 0.0836, 0.7425], ["O", 0.4457, 0.2635, 0.8266], ["O", 0.7405, 0.188, 0.7107], ["Y", 0.7075, 0.5623, 0.5148], ["O", 0.3993, 0.6246, 0.6073], ["Y", 0.0117, 0.0159, 0.5409], ["Y", 0.0516, 0.0693, 0.6977], ["O", 0.1694, 0.6404, 0.9831], ["Y", 0.068, 0.8025, 0.6269], ["Si", 0.5359, 0.6799, 0.6025], ["O", 0.5005, 0.1954, 0.6874], ["O", 0.9949, 0.6429, 0.89], ["O", 0.6373, 0.2017, 0.6152], ["Si", 0.5489, 0.2839, 0.5861], ["O", 0.1432, 0.3033, 0.5854], ["O", 0.6401, 0.5988, 0.6263], ["O", 0.1865, 0.0533, 0.5392], ["O", 0.5992, 0.3675, 0.7349], ["O", 0.2484, 0.1512, 0.6832], ["O", 0.5239, 0.891, 0.9057], ["O", 0.6055, 0.6213, 0.761], ["Si", 0.9243, 0.7575, 0.9102], ["O", 0.7331, 0.2579, 0.8079], ["Y", 0.3834, 0.7243, 0.6783], ["O", 0.5649, 0.1278, 0.7576], ["O", 0.8884, 0.8625, 0.4582], ["O", 0.1682, 0.9587, 0.6493], ["O", 0.4193, 0.7641, 0.7425], ["Y", 0.1878, 0.6674, 0.9142], ["Si", 0.5191, 0.7375, 0.7764], ["Si", 0.0018, 0.2356, 0.4787], ["O", 0.3763, 0.0382, 0.8077], ["O", 0.2154, 0.4629, 0.6543], ["Y", 0.3707, 0.3581, 0.6824], ["O", 0.232, 0.3562, 0.8217], ["Si", 0.1039, 0.3462, 0.9165], ["O", 0.4883, 0.5178, 0.8801], ["O", 0.9798, 0.2461, 0.5283], ["O", 0.1901, 0.6944, 0.6727], ["Si", 0.1183, 0.5635, 0.6702], ["O", 0.0051, 0.0877, 0.4726], ["O", 0.1617, 0.4668, 0.9354], ["O", 0.0492, 0.9438, 0.8129], ["Y", 0.9247, 0.383, 0.7288], ["O", 0.4499, 0.5372, 0.6885], ["O", 0.0436, 0.3739, 0.8703], ["O", 0.4834, 0.9531, 0.4782], ["O", 0.7539, 0.5294, 0.85], ["Y", 0.8396, 0.5386, 0.6176], ["O", 0.0493, 0.5171, 0.7101], ["O", 0.6298, 0.3091, 0.8815], ["O", 0.1561, 0.5596, 0.5426], ["O", 0.2153, 0.2553, 0.9081], ["Si", 0.8081, 0.8673, 0.6865], ["O", 0.6223, 0.8403, 0.7809], ["O", 0.3388, 0.374, 0.5312], ["O", 0.2718, 0.8559, 0.8996], ["Si", 0.0631, 0.0723, 0.7897], ["O", 0.0209, 0.6042, 0.6338], ["Y", 0.4291, 0.3189, 0.9084], ["O", 0.9617, 0.1365, 0.5967], ["O", 0.665, 0.7192, 0.4734], ["O", 0.3626, 0.0676, 0.6148], ["Si", 0.9351, 0.8736, 0.8316], ["O", 0.0247, 0.8302, 0.5621], ["Y", 0.9336, 0.5421, 0.8306], ["Y", 0.7031, 0.9485, 0.8909], ["Si", 0.6914, 0.2091, 0.8519], ["Si", 0.3577, 0.3469, 0.7974], ["O", 0.3269, 0.6836, 0.4768], ["Si", 0.4064, 0.5784, 0.8432], ["Y", 0.6521, 0.4475, 0.7982], ["O", 0.3879, 0.9598, 0.6839], ["O", 0.492, 0.188, 0.5522], ["Y", 0.2196, 0.0566, 0.9088], ["O", 0.7364, 0.0351, 0.9515], ["O", 0.8871, 0.547, 0.4811], ["O", 0.3944, 0.1228, 0.8855], ["O", 0.6193, 0.6197, 0.9753], ["O", 0.1341, 0.2961, 0.4687], ["O", 0.3499, 0.9781, 0.9575], ["O", 0.9959, 0.2849, 0.9443], ["Y", 0.7808, 0.7298, 0.7635], ["O", 0.9919, 0.7894, 0.9526], ["O", 0.7139, 0.9561, 0.6644], ["Y", 0.0016, 0.6645, 0.5228], ["O", 0.5965, 0.0916, 0.8441], ["O", 0.3456, 0.2963, 0.7516], ["O", 0.9567, 0.8761, 0.8816], ["O", 0.0102, 0.38, 0.7937], ["O", 0.8462, 0.6183, 0.5587], ["O", 0.792, 0.423, 0.6734], ["O", 0.4221, 0.4786, 0.8039], ["Y", 0.7471, 0.0524, 0.7712], ["Y", 0.6671, 0.5743, 0.9079], ["O", 0.9747, 0.2348, 0.6858], ["O", 0.8196, 0.5217, 0.7685], ["Y", 0.2781, 0.4764, 0.5884], ["O", 0.619, 0.176, 0.4539], ["O", 0.889, 0.2968, 0.4545], ["O", 0.7702, 0.7238, 0.6927], ["O", 0.5189, 0.8089, 0.628], ["O", 0.7888, 0.1441, 0.8813], ["O", 0.9056, 0.361, 0.5977], ["O", 0.5549, 0.2461, 0.9549], ["O", 0.8287, 0.9073, 0.7347], ["O", 0.8074, 0.9406, 0.8259], ["O", 0.1399, 0.0933, 0.9728], ["Y", 0.6414, 0.5418, 0.6951], ["Si", 0.2895, 0.0356, 0.6558], ["Y", 0.5479, 0.0159, 0.6403], ["O", 0.778, 0.7513, 0.9091], ["Y", 0.5084, 0.3077, 0.4983], ["O", 0.4017, 0.7397, 0.9528], ["O", 0.0926, 0.168, 0.8275], ["O", 0.167, 0.0609, 0.7552], ["Si", 0.4484, 0.1165, 0.8392], ["O", 0.4721, 0.695, 0.8227], ["O", 0.5661, 0.4816, 0.4739], ["O", 0.3675, 0.374, 0.4451]]}, "definitions": "The barrier for holes is the channel's valence edge less the insulator's, and that for electrons is the insulator's conduction edge less the channel's. By our own rule, the glass's valence edge passes over one filled level for every 20 anions, which in oxides usually puts it 0.2 to 0.7 eV under the highest, and with nitrogen can put it further. Its conduction edge passes over up to as many empty levels that are spread over fewer than ten atoms.", "run_times": ["r²SCAN and HSE06 on the channel's crystal in our DFT code (8 atoms): 49 s on 16 vCPUs (AMD EPYC).", "melt, quench and vibrations of the glass with PET-MAD, 6 runs (108 atoms): 786 to 2,354 s each on 4 vCPUs (AMD EPYC, Intel Xeon).", "r²SCAN relaxation of the glass in our DFT code, 6 runs (108 atoms): 112 to 362 s each on 16 vCPUs (AMD EPYC, Intel Xeon).", "levels of the glass in our DFT code, once with HSE06 and twice with dielectric-dependent PBE0, 6 runs (108 atoms): 221 to 355 s each on 16 vCPUs (AMD EPYC, Intel Xeon).", "melt and quench of the insulator on the channel with PET-MAD, 10 runs (227 atoms): 873 to 2,017 s each on 16 vCPUs (AMD EPYC).", "r²SCAN relaxation of the stack in our DFT code, 10 runs (227 atoms): 156 to 413 s each on 16 vCPUs (AMD EPYC, Intel Xeon)."]}